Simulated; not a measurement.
{"property": "capture of carriers at a defect's level", "host": "Hf₀.₅Zr₀.₅O₂ in hafnia's polar orthorhombic form, with Hf and Zr in alternate (001) planes", "formula": "HfZrO4", "space_group": "Pc", "defect": "Ga on a site of Hf next to Ti on a site of Hf", "symbol": "Ga_Hf–Ti_Hf", "level": "(-1/-2)", "series": ["Capture at the levels of Ga_Hf–Ti_Hf in Hf₀.₅Zr₀.₅O₂ in hafnia's polar orthorhombic form, with Hf and Zr in alternate (001) planes", "Capture at the (-1/-2) level of Ga_Hf in Hf₀.₅Zr₀.₅O₂ in hafnia's polar orthorhombic form, with Hf and Zr in alternate (001) planes, alone and with a neighbouring defect", "Capture at the (-1/-2) level of Ti_Hf in Hf₀.₅Zr₀.₅O₂ in hafnia's polar orthorhombic form, with Hf and Zr in alternate (001) planes, alone and with a neighbouring defect"], "method": "Every value is calculated by DFT, and not measured, in our plane-wave PAW DFT code. Each is under its method's name: the screened hybrid HSE06; DD-r²SCAN, which is r²SCAN with a share of 1/ε∞ = 0.205 of unscreened exact exchange; the middle-range hybrid HISS; or plain r²SCAN, whose gap is too narrow. The cell has 144 sites, on r²SCAN's lattice, with one mean-value k-point and smooth cutoffs centred on 510 eV (HSE06 and HISS) and 540 eV (DD-r²SCAN and r²SCAN). Each charge's start came from a search of many sites, shapes and spins in r²SCAN and HSE06, on an earlier build. HSE06 relaxed those starts. To find two states that a downhill path joins, one charge's structure is then given the other charge and relaxed. Each method relaxed both states at those spins, and followed each along the line through the minima, with closed shells kept unpolarised. Lower electronic states were searched for at both minima's structures, and not at the other points. The points take a looser SCF tolerance than the default, which moved a test's energy by under 0.2 meV. Where the carrier leaves its orbital on the defect, the difference of the two curves is extended as a straight line. Levels have Kumagai and Oba's correction (Phys. Rev. B 89, 195205), and count from that method's own band edges. The ions beyond the cell are added, as a second vibration that a point charge displaces, to the relaxation energies, Huang–Rhys factors, light, barriers and cross-sections. Cross-sections follow Alkauskas, Yan and Van de Walle (Phys. Rev. B 90, 075202), on each method's anharmonic curves. All take HSE06's electron–phonon coupling with the bands within 26 meV of the edge, uncorrected for the cell's charge, and a point charge's Sommerfeld factor at HSE06's harmonic mean mass. That analysis is by our own code. There is no spin–orbit coupling, dispersion term, vibrational entropy or narrowing of the gap by vibrations.", "lab_check": {"result": "This kind missed most of the marks that were set before it was compared with measurements. Only its levels passed. The figures are HSE06's, mostly for Si, Ge and GaN, and no gate oxide or silicon nitride was checked.", "levels": "Passed in HSE06 and DD-r²SCAN, and missed in the other two. 55 of 57 were found, and missed by 0.13 eV on average (10% of the gap), and by up to 0.67. DD-r²SCAN's missed by 0.13, HISS's by 0.18 and r²SCAN's by 0.28. Differences within a host missed by 0.14 eV, which is 90% of their mean size, though those over 0.2 eV had the right sign in 93% of pairs. The only three in oxides (Ga₂O₃ and ZnO) were all about 0.4 eV too shallow (34 to 71% of their depth). HSE06's gaps of GaN and AlN are 8% too narrow, and the other hybrids' 5 to 16% too wide. Oxides' gaps may be further off.", "relaxation_energies": "Missed. 20 were too large by 0.17 eV on average (53% of the measured mean), as an offset and not a factor, and the other hybrids' were larger still. In GaN about 0.07 eV of that comes from how the measured ones are defined. Changes within a host were good to 28%, and those over 0.1 eV had the right sign in 96% of pairs. Ten phonon energies were 37% too low, largely as they leave out the ions beyond the cell.", "light": "Missed. All 16 energies were too low, by 0.45 eV on average (17%; DD-r²SCAN's missed by 12% and HISS's by 11%) and by up to 1.3 in ZnO, though changes over 0.2 eV within a host all had the right sign. Ten widths in GaN were within 11% on average, but their order was unreliable.", "cross_sections": "Missed badly. 30 of 44 got a value. The 16 that release under three times their relaxation energy were off by a median factor of 10, and by up to 10⁵. The other 14 were off by a median factor of about 6,000, and by up to 10¹⁰ or more, nearly all too low, as were all 7 at attractive centres.", "barriers": "Missed. The cross-sections' own had a value for only 11, which missed by 0.02 eV on average, or as much as their size. Of the 16 classical barriers on the curves, 8 were under 0.1 eV, and the rest were 0.12 to 2.3 eV. So a high barrier or a small cross-section here doesn't show that the real capture is slow."}, "known_error": "A random sample, of 69 levels of 25 defects, was repeated in HSE06 in a cell about twice as large, at one k-point. In gaps over 2 eV the levels moved by 0.3% of the gap on average, the relaxation energies by 1.5% of their mean and the barriers by 5% of theirs. In narrower gaps those were 1.3%, 7% and 27%, the last mostly in a few cases. Cross-sections typically moved under twofold, but at worst by over 10⁵ (in Ge). By the later, fuller set of those repeats, about one in nine distances between the minima, and one in seven Huang–Rhys factors, moved by 10% or more. Searching 26 crossings in all coordinates changed their barriers by about 20% of their mean, and lowered 5 by over 0.1 eV. In a small cell, VASP's HSE06 repeated 172 sums of the two relaxation energies to 0.3% of their mean in the wider gaps, and to 0.5% in the narrower. In one more it ended in another electronic state, and was 55% higher. A barrier that rests on an extended curve is rough. Searching 61 defects again, with three times the random moves, found a lower state at 7 of their 183 stable charges (4%).", "definitions": "Q is the mass-weighted distance along the straight line from the higher charge's minimum (x = 0) to the lower's (x = 1). A charge's relaxation energy is its energy at the other's structure above its own minimum. Its phonon energy is from the cell's curvature along Q about that minimum, and its Huang–Rhys factor counts the phonons in its relaxation. A barrier on the curves is the least classical energy at which the two states meet, with the carrier at its band's edge. Tunnelling or a crossing off the line can make a real activation energy far lower, and a repulsive centre's field adds to it. Marcus's is (released − λ)²/4λ, for the mean relaxation energy λ, where the two are within twofold. A capture is inverted if it releases more than the final charge's relaxation energy. Light's energies are vertical ones, between the level and that band's edge. They're given where they lie in the gap and both charges keep the carrier on the defect, and don't show that it glows. A width is at half height, for a Gaussian. It takes one vibration along the line for all those in the cell, and so is narrower than they would give wherever soft and stiff ones both take part. A cross-section is for direct capture by many phonons alone, into one final structure, and is the coefficient over √(3kT/m), with the density-of-states mass. It leaves out capture through excited or hydrogen-like states, other vibrations, Auger capture and light, so a real one can be far larger. The carrier is taken to be in its band, though many oxides trap holes by themselves. A host's atom between the sites, with an empty site beside it, has sometimes just swung aside by about 1 Å, with its bonds whole. A small v is a vacancy.", "notes_with_values_in_HSE06_unless_they_name_another_method": ["In this host HSE06 traps a hole with no defect, about 0.35 eV from its band's edge. So a defect binds one only by as much as its level is deeper than that.", "Some of these results are doubtful; see the notes after them."], "band_gap_eV": {"HSE06": 5.62, "DD-r²SCAN": 6.33, "HISS": 6.49, "r²SCAN": 4.47}, "level_above_valence_band_eV": {"HSE06": 4.0, "DD-r²SCAN": 4.28, "HISS": 4.24, "r²SCAN": 3.54}, "distance_between_the_minima_u½Å": {"HSE06": 2.92, "DD-r²SCAN": 2.98, "HISS": 3.22, "r²SCAN": 2.35}, "longest_move_of_an_atom_Å": {"HSE06": 0.28, "DD-r²SCAN": 0.29, "HISS": 0.33, "r²SCAN": 0.21}, "part_of_each_relaxation_energy_from_ions_beyond_the_cell_eV": 0.29, "states": [{"charge": -1, "net_spin_μB": 0, "structure_in_HSE06": "One Ga lies on a 7-fold site of Hf, with 6 O at 1.90 to 2.46 Å. One Ti lies on a 7-fold site of Hf, with 7 O at 1.77 to 2.61 Å. Those two atoms are 3.75 Å apart.", "relaxation_energy_eV": {"HSE06": 1.16, "DD-r²SCAN": 1.19, "HISS": 1.31, "r²SCAN": 0.99}, "phonon_energy_meV": {"HSE06": 32, "DD-r²SCAN": 32, "HISS": 33, "r²SCAN": 35}, "Huang_Rhys_factor": {"HSE06": 30.0, "DD-r²SCAN": 31.0, "HISS": 35.0, "r²SCAN": 24.0}}, {"charge": -2, "net_spin_μB": 1, "structure_in_HSE06": "One Ga lies on a 7-fold site of Hf, with 6 O at 1.94 to 2.28 Å. One Ti lies on a 7-fold site of Hf, with 7 O at 1.99 to 2.45 Å. Those two atoms are 3.59 Å apart.", "relaxation_energy_eV": {"HSE06": 1.22, "DD-r²SCAN": 1.27, "HISS": 1.38, "r²SCAN": 0.96}, "phonon_energy_meV": {"HSE06": 33, "DD-r²SCAN": 33, "HISS": 33, "r²SCAN": 35}, "Huang_Rhys_factor": {"HSE06": 32.0, "DD-r²SCAN": 33.0, "HISS": 37.0, "r²SCAN": 23.0}}], "electron_capture": {"reaction": "Ga_Hf–Ti_Hf(-1) + e⁻ → Ga_Hf–Ti_Hf(-2)", "centre": "repulsive", "energy_released_eV": {"HSE06": 1.62, "DD-r²SCAN": 2.05, "HISS": 2.26, "r²SCAN": 0.92}, "barrier_on_the_curves_eV": {"HSE06": 0.04, "r²SCAN": 0.0}, "Marcus's_barrier_eV": {"HSE06": 0.04, "DD-r²SCAN": 0.14, "HISS": 0.15, "r²SCAN": 0.0}, "emitted_light_eV": {"HSE06": 0.39, "DD-r²SCAN": 0.79, "HISS": 0.88}, "its_width_at_0_K_eV": {"DD-r²SCAN": 0.53, "HISS": 0.55}, "absorbed_light_that_frees_the_carrier_eV": {"HSE06": 2.78, "DD-r²SCAN": 3.24, "HISS": 3.57, "r²SCAN": 1.91}, "doubts_on_the_cross_section": "With the coupling at Ga_Hf–Ti_Hf(-1) instead, HSE06 gives 6.3e-18 cm².", "direct_multiphonon_cross_section_at_300_K_cm²": {"HSE06": 7.8e-17, "DD-r²SCAN": 5.4e-18, "HISS": 3.4e-18, "r²SCAN": 1.5e-16}, "its_range_among_the_hybrids_in_decades": 1.4, "in_HSE06": {"coupling_eV_per_u½Å": 0.024, "coupling_taken_at": "Ga_Hf–Ti_Hf(-2)", "Sommerfeld_factor_at_300_K": 0.015, "coefficient_at_300_K_cm³_per_s": 6.8e-10, "cross_section_cm²": {"150 K": 1.9e-17, "450 K": 1.5e-16}, "its_activation_energy_near_300_K_eV": 0.05}}, "hole_capture": {"reaction": "Ga_Hf–Ti_Hf(-2) + h⁺ → Ga_Hf–Ti_Hf(-1)", "centre": "attractive", "energy_released_eV": {"HSE06": 4.0, "DD-r²SCAN": 4.28, "HISS": 4.24, "r²SCAN": 3.54}, "barrier_on_the_curves_eV": {"HSE06": "over 2.5", "DD-r²SCAN": "over 2.5", "HISS": "over 2.5", "r²SCAN": "over 2.5"}, "Marcus's_barrier_eV": {"HSE06": 1.66, "DD-r²SCAN": 1.89, "HISS": 1.55, "r²SCAN": 1.69}, "emitted_light_eV": {"HSE06": 2.84, "DD-r²SCAN": 3.09, "HISS": 2.92, "r²SCAN": 2.55}, "its_width_at_0_K_eV": {"HSE06": 0.49, "DD-r²SCAN": 0.5, "HISS": 0.51, "r²SCAN": 0.49}, "absorbed_light_that_frees_the_carrier_eV": {"HSE06": 5.22, "DD-r²SCAN": 5.55, "HISS": 5.62}, "doubts_on_the_cross_section": "In HSE06 the capture releases over three times its relaxation energy, where one vibration gives far too little, and other routes usually take over. An attractive centre often captures much faster through its hydrogen-like states.", "direct_multiphonon_cross_section_at_300_K_cm²": {"HSE06": "under 1e-24", "DD-r²SCAN": "under 1e-24", "HISS": "under 1e-24", "r²SCAN": "under 1e-24"}, "in_HSE06": {"coupling_eV_per_u½Å": 0.021, "coupling_taken_at": "Ga_Hf–Ti_Hf(-1)", "Sommerfeld_factor_at_300_K": 18.0}}, "agreement_between_methods": {"the_level_lies": {"in the gap's upper half": "HSE06, DD-r²SCAN, HISS and r²SCAN"}, "the_lower_barrier_on_the_curves_is": {"the electron's": "HSE06, DD-r²SCAN, HISS and r²SCAN"}, "the_electron's_capture_is": {"inverted": "HSE06, DD-r²SCAN and HISS", "not inverted": "r²SCAN"}, "the_hole's_capture_is": {"inverted": "HSE06, DD-r²SCAN, HISS and r²SCAN"}, "range_of_λ_among_the_hybrids_as_percent_of_its_mean": 12}, "atoms_in_HSE06": {"orbital_that_takes_the_carrier": "By Löwdin's projections at x = 0.5 and one k-point, which can make like atoms differ, it has 84% on Ti1 (mostly d), and 1% on the half of the atoms that is furthest from the defect.", "bonds_and_near_distances_that_change_most_Å_from_-1_to_-2": ["O1–Ga1 2.457 → 2.036", "O1–Ti1 1.767 → 1.987", "O12–Ti1 2.610 → 2.453", "O4–Ti1 1.945 → 2.085", "O7–Ti1 2.050 → 2.172", "O5–Ga1 1.952 → 2.062"], "columns": "atom | place at x = 0, in Å from the defect's middle | move to x = 1, in Å | moments at x = 0 and 1, in μB | Bader charges likewise", "nearest_atoms": ["Ga1 | -1.39 -1.26 0.04 | 0.17 0.07 0.00 | 0.00 0.00 | 2.02 2.03", "Ti1 | 1.39 1.26 -0.04 | -0.04 0.05 0.00 | 0.00 0.88 | 2.41 2.10", "O1 | 0.51 -0.01 -0.89 | -0.15 -0.22 0.09 | 0.00 0.01 | -1.21 -1.35", "O2 | -2.23 0.22 -0.81 | -0.02 0.01 0.02 | 0.00 0.00 | -1.36 -1.36", "O3 | -0.80 -0.38 1.67 | -0.01 0.02 0.10 | 0.00 0.00 | -1.35 -1.35", "O4 | 1.83 0.33 1.61 | 0.02 -0.01 0.11 | 0.00 0.01 | -1.32 -1.35", "O5 | -2.66 -2.32 1.07 | 0.03 0.02 -0.02 | 0.00 0.00 | -1.37 -1.36", "O6 | -0.44 -2.44 -1.24 | 0.03 -0.16 -0.03 | 0.00 0.00 | -1.37 -1.38", "O7 | 2.25 2.62 -1.30 | 0.10 0.10 -0.05 | 0.00 0.01 | -1.36 -1.39", "O8 | 0.01 2.30 1.07 | -0.10 0.02 0.07 | 0.00 0.01 | -1.36 -1.38", "O9 | 3.07 0.34 -0.79 | -0.03 -0.03 -0.05 | 0.00 0.01 | -1.34 -1.37", "O10 | 2.59 2.70 1.20 | -0.04 -0.01 -0.03 | 0.00 0.00 | -1.37 -1.38", "O11 | -0.02 -2.77 1.26 | 0.00 0.05 -0.03 | 0.00 0.00 | -1.36 -1.37", "O12 | -0.42 2.49 -1.46 | 0.07 -0.07 0.04 | 0.00 0.01 | -1.35 -1.37"]}, "curves_in_HSE06": {"columns": "x | Q in u½Å | the cell's energy in eV above its own minimum, of Ga_Hf–Ti_Hf(-1) | of Ga_Hf–Ti_Hf(-2). Brackets mark a point that the curve leaves out, as one charge's electrons are changing their state there or before it, and a dash one that wasn't obtained.", "points": ["-1.34 | -3.91 | 2.619 | –", "-1.02 | -2.97 | 1.423 | –", "-0.70 | -2.05 | 0.628 | (2.376)", "-0.38 | -1.11 | 0.169 | 1.761", "0.00 | 0.00 | 0.000 | 0.935", "0.25 | 0.73 | 0.063 | 0.534", "0.50 | 1.46 | 0.239 | 0.244", "0.75 | 2.19 | 0.511 | 0.064", "1.00 | 2.92 | 0.876 | 0.000", "1.38 | 4.02 | 1.639 | 0.176", "1.67 | 4.89 | 2.528 | 0.656", "1.93 | 5.65 | 3.655 | 1.465", "2.17 | 6.34 | 5.123 | 2.677"]}, "host_crystal": {"primitive_cell_Å": ["0.0000 5.0511 0.0000", "-0.0077 0.0000 5.0781", "5.2654 0.0000 -0.0080"], "supercell_matrix": [[-2, 1, -1], [1, -2, -1], [-1, -2, 1]], "nearest_image_Å": 12.5, "means_over_directions_in_r²SCAN": {"optical_permittivity": 4.88, "static_permittivity": 23.6, "mean_longitudinal_optical_phonon_meV": 83}, "masses_of_one_band_and_valley_in_HSE06": {"electron": {"density_of_states": 1.8, "harmonic_mean": 1.8}, "hole": {"density_of_states": 2.5, "harmonic_mean": 1.7}}}, "notes_on_the_results": {"notes_with_values_in_HSE06_unless_they_name_another_method": ["This Ga_Hf–Ti_Hf(-2) lies 0.05 eV above the lowest that was found at that charge. The level between the two charges' lowest states is at 3.96 eV from the valence band's edge.", "In the search for starts this pair at -2 lay above its separated parts at every Fermi level, so there it isn't bound, and would last only while they can't move."]}, "run_times": ["HSE06 relaxation and search for lower electronic states in our DFT code, 3 runs (144 atoms): 31 to 48 s each on one H100.", "HSE06 in our DFT code: both charges' relaxations, the points of both curves, and the searches for lower electronic states (144 atoms): 245 s on one H100.", "HSE06 relaxation of the perfect supercell, and band edges in the primitive cell, in our DFT code (144 atoms): 24 s on one H200.", "HSE06 electron–phonon couplings with the band edges in our DFT code (144 atoms): 161 s on one H100.", "DD-r²SCAN in our DFT code: both charges' relaxations, the points of both curves, and the searches for lower electronic states (144 atoms): 287 s on one H100.", "DD-r²SCAN relaxation of the perfect supercell, and band edges in the primitive cell, in our DFT code (144 atoms): 24 s on one H200.", "HISS in our DFT code: both charges' relaxations, the points of both curves, and the searches for lower electronic states (144 atoms): 341 s on one H100.", "HISS relaxation of the perfect supercell, and band edges in the primitive cell, in our DFT code (144 atoms): 34 s on one H200.", "r²SCAN in our DFT code: both charges' relaxations, the points of both curves, and the searches for lower electronic states (144 atoms): 946 s on 32 vCPUs (Intel Xeon 6975P-C).", "r²SCAN relaxation of the perfect supercell, and band edges in the primitive cell, in our DFT code (144 atoms): 17 s on 32 vCPUs (AMD EPYC)."]}